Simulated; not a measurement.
{"formula": "LaAgMgFeO6", "space_group": "Pc", "property": "refractive index and optical absorption", "method": {"name": "r²SCAN+U by independent particles, moved to HSE06's gap, without excitons, local fields, phonons or spin–orbit coupling", "program": "dft", "known_error": "We have no test on magnets, and in our tests on 54 other crystals with direct gaps over 1.2 eV, it missed the refractive index measured below the gap by 3% on average."}, "notes": ["HSE06 can hold up moments and open a false gap in a compound that is really a metal, as many with one d electron or a mixed valence are.", "The onsets share the error of HSE06's gap. In our tests on 44 magnetic insulators of 3d metals, HSE06 missed the measured gap, mostly an edge of absorption, by 0.7 eV on average, and was usually too wide.", "The remaining notes are on the crystal's structure and ground state.", "In our tests on oxides, the gap in r²SCAN with a U missed measured ones by 0.5 eV on average, and was about as often too wide as too narrow.", "r²SCAN+U can choose the wrong magnetic order, or give one to a crystal that really has none."], "caution": "Some of these results are doubtful; see the notes after them.", "structure": {"cell": {"a": 5.18, "b": 5.461, "c": 9.86, "beta": 120.49}, "sites": [["Ag", "2a", 0, 0.2448, 0], ["La", "2a", 0.2398, 0.1907, 0.7511], ["Mg", "2a", 0.8108, 0.3163, 0.2603], ["Fe", "2a", 0.5161, 0.2637, 0.5011], ["O", "2a", 0.1446, 0.0615, 0.439], ["O", "2a", 0.1967, 0.476, 0.9176], ["O", "2a", 0.4775, 0.2251, 0.3087], ["O", "2a", 0.6146, 0.3138, 0.7036], ["O", "2a", 0.7799, 0.0481, 0.0858], ["O", "2a", 0.8571, 0.4831, 0.5758]], "relaxed_in": "r²SCAN+U (U = 2.5 eV on Fe)", "starting_structure": "a calculated one from the Materials Project"}, "values": {"refractive_index_at_long_wavelengths": 2.88, "electronic_permittivity": 8.28, "refractive_index_at_589_nm": 3.84, "refractive_index_at_589_nm_by_polarisation": {"at 53° from c": 3.07, "at 22° from a": 3.91, "along b": 4.41}, "birefringence_at_long_wavelengths": 0.555, "birefringence_at_589_nm": 1.343, "abbe_number": null, "onset_of_direct_absorption_at_1_per_μm_eV": 1.42, "onset_above_band_gap_eV": 0.05, "onset_of_direct_absorption_at_10_per_μm_eV": 1.95, "direct_absorption_at_589_nm_per_μm": 23, "efficiency_of_an_ideal_solar_cell_0.5_μm_thick_by_direct_absorption_percent": 31.8}, "ground_state": {"method": "r²SCAN+U", "program": "dft", "energy_above_hull_meV_per_atom": 138, "magnetic_order": "antiferromagnetic"}, "notes_on_the_results": {"notes": ["Every transition is moved up by 0.82 eV, which makes the least direct gap 1.37 eV, as in HSE06. That is also its band gap.", "The transition across r²SCAN+U's least direct gap is weak: its Kane energy 2|p|²/m is 0.01 eV, as a mean over polarisations. No transition at that point up to 3.0 eV higher has a mean Kane energy of 1 eV.", "The polarisations' onsets lie close together: their spread, from where one reaches 1 per μm to where all do, is 0.07 eV.", "Up to 8 eV, the mean ε₂, smoothed by 0.1 eV, has peaks of 9.7 at 2.3 eV and 2.4 at 7.0 eV.", "Light of 589 nm lies above the direct gap, so the index there is the real part of a complex one, which we haven't tested and which can change fast with the wavelength. The mean index doesn't rise from 656 nm to 486, where it is 3.72 and 3.08, so it has no Abbe number.", "Sunlight (AM1.5G) offers 34.0 mA/cm² above the band gap of 1.37 eV, of which a film 500 nm thick on a mirror, with no reflection at its front, absorbs 32.2. With only the radiative loss of a perfect absorber with that gap, a film's efficiency would be 31.8%. That is as uncertain as the absorption near the edge.", "The shift exceeds the gap that it corrects, so the strength of the absorption near the edge is uncertain. Where that absorption is strong, the index is uncertain too, even at long wavelengths. In a magnet one shift for all transitions is crude, and those within an ion's own shell, which colour many such crystals, are missing. r²SCAN+U misplaces the f levels of La, so the transitions from or to them are unreliable."]}, "run_times": {"this_property": ["HSE06 single point with band energies (40 atoms, 16 k-points, bands at 5 k-points, spin-polarised): 82 s on 32 vCPUs (AMD EPYC).", "r²SCAN+U single point with independent-particle optics (40 atoms, 96 k-points, 48-point k-mesh for the optics, 361 bands, k·p interpolation between the k-points, spin-polarised): 4.8 min on 16 vCPUs (AMD EPYC).", "r²SCAN+U single point with independent-particle optics (40 atoms, 96 k-points, 1 k-point for the optics, 118 empty bands, spin-polarised): 1.8 min on 16 vCPUs (AMD EPYC).", "Together these used 2.5 vCPU-hours."]}}